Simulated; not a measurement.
{"formula": "Ce3Th2PaN6", "space_group": "C2/m", "property": "relaxed structure and formation energy", "method": {"name": "r²SCAN", "program": "dft", "known_error": "On compounds of Pa to Cm in our tests, with or without rVV10, it missed over 50 measured formation enthalpies by 0.07 to 0.08 eV per atom and 147 volumes by 2.2% on average. Its competing phases and elements may have used any of our builds. Put on one zero, their energies agreed within 0.13 meV per atom in nine of ten, but about one magnetic run in fifty ended in another state."}, "notes": ["A learned potential took the relaxation's first steps, and DFT finished it. No distortion of lower symmetry was looked for, except any that an order of spins or orbitals brings, so the crystal may be unstable against one.", "The values with spin–orbit coupling rest on a further run, with no atom moved and the spins started along c. All the others leave it out. With Pa to Cm we haven't tested the coupling's effect on the formation energy against measurement, and it can differ much between functionals and between programs.", "The hull is built from a list of measured and predicted phases of these elements, in the same method. Most of those were relaxed by a learned potential and then loosely by DFT, which in a few left the potential's cell as it was.", "In our tests the cohesive energies of Th to Cm missed by up to 1 eV per atom.", "The states at the Fermi level are averaged over about 0.1 eV.", "A label such as Ce1 counts that element's sites, in the structure's order.", "The formation energy is relative to fcc Ce, fcc Th, tetragonal Pa and N₂ molecules.", "Our list of phases has no other structure of this formula, so none was compared.", "Few compounds of Pa have been made, so a missing competing phase is likelier than usual.", "r²SCAN leaves the 4f electron of trivalent Ce at the Fermi level, which can make an insulator a metal. A partly filled 4f shell has several states in r²SCAN, and a calculation can end in one that is up to 0.1 eV per atom above the lowest.", "Thorium and protactinium have no stable isotopes, so this crystal is radioactive.", "DFT can miss strong correlation in the 5f bands of protactinium, so the real states at the Fermi level may be quite different.", "r²SCAN can give a metal moments that are too large, or that the real one lacks, and can choose the wrong order.", "The moment on Ce is the spin alone, without the orbital moment, which opposes the spin and is usually larger."], "caution": "Some of these results are doubtful; see the notes after them.", "values": {"formation_energy_eV_per_atom": -1.752, "energy_above_hull_meV_per_atom": 5, "cohesive_energy_eV_per_atom": 6.66, "band_gap_eV": 0.0, "states_at_fermi_level_per_eV_per_atom": 0.56, "unenhanced_sommerfeld_coefficient_mJ_per_K2_per_mol_of_atoms": 1.32, "density_g_per_cm3": 9.95, "volume_Å3_per_atom": 16.68, "magnetic_order": "antiferromagnetic", "kind_of_order_is_decided_in_this_method": false, "net_moment_μB_per_formula_unit": 0.0, "formation_energy_with_spin_orbit_eV_per_atom": -1.758, "band_gap_with_spin_orbit_eV": 0.0, "states_at_fermi_level_with_spin_orbit_per_eV_per_atom": 0.58, "dimensions_of_bonding": 3, "is_polar": false, "nearest_neighbours_Å": {"Pa–N": 2.39, "Th–N": 2.54, "Ce–N": 2.58}, "neighbours": {"Ce1": "6 N (4 at 2.58 and 2 at 2.70 Å), 4 Th at 3.61 Å, 2 Pa at 3.61 Å and 6 Ce (2 at 3.61 and 4 at 3.62 Å) [CeN₆ octahedron, angles 83 to 97°]", "Ce2": "6 N (2 at 2.58, 2 at 2.59 and 2 at 2.71 Å), 4 Th at 3.61 Å, 2 Pa at 3.61 Å and 6 Ce (1 at 3.61, 4 at 3.62 and 1 at 3.63 Å) [CeN₆ octahedron, angles 83 to 94°]", "Th": "6 N at 2.54 Å, 6 Ce at 3.61 Å, 3 Th at 3.62 Å and 3 Pa at 3.62 Å [ThN₆ octahedron, angles 82 to 94°]", "Pa": "6 N (4 at 2.39 and 2 at 2.41 Å), 6 Ce at 3.61 Å and 6 Th at 3.62 Å [PaN₆ octahedron]", "N1": "1 Pa at 2.41 Å, 2 Th at 2.54 Å and 3 Ce (2 at 2.58 and 1 at 2.70 Å)", "N2": "1 Pa at 2.39 Å, 2 Th at 2.54 Å and 3 Ce (1 at 2.58, 1 at 2.59 and 1 at 2.71 Å)"}, "lowest_mixture_of_other_formulas": [{"formula": "Ce2PaN3", "space_group": "Fddd", "share_of_atoms": 0.5, "formation_energy_eV_per_atom": -1.775, "structure_is_by_analogy": true}, {"formula": "CeTh2N3", "space_group": "C2/c", "share_of_atoms": 0.5, "formation_energy_eV_per_atom": -1.738, "structure_is_from": "Alexandria"}], "energy_above_that_mixture_meV_per_atom": 5}, "structure": {"cell": {"a": 6.271, "b": 10.853, "c": 6.242, "beta": 109.57}, "sites": [["Ce", "2a", 0, 0, 0], ["Ce", "4g", 0, 0.333, 0], ["Th", "4h", 0, 0.1666, 0.5], ["Pa", "2d", 0, 0.5, 0.5], ["N", "4i", 0.2616, 0, 0.7328], ["N", "8j", 0.2342, 0.3423, 0.729]], "relaxed_in": "r²SCAN", "before_relaxation": {"source": "a calculated one from the Alexandria database", "space_group": "C2/m", "cell": {"a": 6.238, "b": 10.797, "c": 6.207, "beta": 109.59}, "sites": [["Ce", "2a", 0, 0, 0], ["Ce", "4g", 0, 0.3329, 0], ["Th", "4h", 0, 0.1666, 0.5], ["Pa", "2d", 0, 0.5, 0.5], ["N", "4i", 0.264, 0, 0.742], ["N", "8j", 0.2378, 0.3418, 0.7388]]}}, "notes_on_the_results": {"notes": ["Through its 6 N, each Ce shares edges with 6 Ce, 4 Th and 2 Pa, and corners with 4 Th and 2 Pa. Through its 6 N, Th shares edges with 6 Ce, 3 Th and 3 Pa, and corners with 6 Ce. Through its 6 N, Pa shares edges with 6 Ce and 6 Th, and corners with 6 Ce.", "The magnetic order is undecided, since the lowest states are too close to rank with confidence."]}, "run_times": {"relaxation_and_ground_state": ["The learned potential PET-MAD, first guess at the structure, which DFT may not use (12 atoms): 16 s on 4 vCPUs (AMD EPYC).", "r²SCAN single point, 2 runs (12 atoms): 30 s (192 k-points, light settings) and 32 s (60 k-points, spin-polarised) on 4 vCPUs (Intel Xeon).", "r²SCAN single point, 20 runs (spin-polarised): from 14 s (12 atoms, 192 k-points, light settings) to 3.1 min (24 atoms, 256 k-points) on 16 vCPUs, summing to 17 min.", "r²SCAN relaxation (12 atoms, 6×6×6 k-mesh, spin-polarised, 6 steps): 58 s on 16 vCPUs (Intel Xeon).", "r²SCAN single point with band energies (24 atoms, 256 k-points, bands at 346 k-points, spin-polarised): 5.2 min on 16 vCPUs (Intel Xeon).", "r²SCAN single point with density of states (24 atoms, 60 k-points, 480-point k-mesh for the density of states, spin-polarised): 84 s on 16 vCPUs (Intel Xeon).", "r²SCAN+SOC single point with density of states (24 atoms, 60 k-points, 480-point k-mesh for the density of states): 5.9 min on 16 vCPUs (Intel Xeon).", "Together these used 8.2 vCPU-hours."]}}